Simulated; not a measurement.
{"formula": "La6Co3Zn", "space_group": "P2_1/m", "property": "Bader charges", "method": {"name": "r²SCAN, with Bader's analysis of the density", "program": "our DFT code", "known_error": "In our tests on over 100 crystals, our DFT code's and VASP's mean charges of an element differed by 0.01 e in the median, and by about 0.3 e at most, in perchlorates, where our DFT code's match a calculation with all the electrons."}, "notes": ["Sites are numbered by element in the order of the structure's list, and are given only where an element's atoms differ by 0.05 e or more.", "A Bader charge is not an oxidation state: in a salt it's usually smaller, and in an alloy it also counts how the atoms share the space.", "Our own script averages the atoms' charges, and gives any maximum of the density on a bond between two like atoms of a non-metal or metalloid to those atoms.", "Electrons between the atoms, as in an electride, count as an atom's unless the density has a maximum there.", "The remaining notes are on the crystal's structure and ground state.", "r²SCAN puts the magnetic metals Cr, Fe and Co too low in energy beside many of their compounds, so one that has been made can seem unstable, most of all where that element is among its competing phases.", "r²SCAN can give a metal moments that are too large, or that the real one lacks, and can choose the wrong order."], "caution": "The crystal's structure or ground state is in some doubt; see the notes after the results.", "structure": {"cell": {"a": 10.6, "b": 3.88, "c": 14.296, "beta": 108.36}, "sites": [["La", "2e", 0.041, 0.25, 0.1138], ["La", "2e", 0.234, 0.25, 0.8302], ["La", "2e", 0.3082, 0.25, 0.5893], ["La", "2e", 0.3402, 0.25, 0.3251], ["La", "2e", 0.6379, 0.25, 0.9242], ["La", "2e", 0.9647, 0.25, 0.6066], ["Co", "2e", 0.1641, 0.25, 0.9802], ["Co", "2e", 0.5544, 0.25, 0.5179], ["Co", "2e", 0.846, 0.25, 0.3552], ["Zn", "2e", 0.5776, 0.25, 0.2264]], "relaxed_in": "r²SCAN", "starting_structure": "a calculated one from the Alexandria database"}, "values": {"mean_charges_e": {"La": 0.86, "Co": -1.33, "Zn": -1.18}, "charges_of_unlike_sites_e": {"La1": 0.7, "La2": 0.89, "La3": 1.08, "La4": 0.71, "La5": 1.05, "La6": 0.75, "Co1": -1.51, "Co2": -1.06, "Co3": -1.43}, "mean_basin_volumes_Å3": {"La": 29.8, "Co": 23.4, "Zn": 30.0}}, "ground_state": {"method": "r²SCAN", "program": "our DFT code", "energy_above_hull_meV_per_atom": 115, "magnetic_order": "ferrimagnetic", "kind_of_order_is_decided_in_this_method": false}, "notes_on_the_results": {"notes": ["The remaining notes are on the crystal's structure and ground state.", "The magnetic order is undecided, since the lowest states are too close to rank with confidence."]}, "run_times": {"this_property": ["Our DFT code, r²SCAN single point with Bader charges (20 atoms, 180 k-points, spin-polarised): 3.8 min on 16 vCPUs (Intel Xeon)."]}}